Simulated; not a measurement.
{"formula": "Ti2Cr3Co", "space_group": "R-3m", "property": "orbital make-up of the electronic states", "method": {"name": "r²SCAN, with Löwdin's projections of the states", "program": "our DFT code", "known_error": "In our tests on 61 crystals, our DFT code and VASP agreed within 0.05 eV on a centre and 1 point on a share nine times in ten, but another choice of orbitals often changes a share by 10 to 60% of itself, and typically moves a centre by 0.1 eV, or by 0.3 for an early metal's d and 0.7 for a metal's p."}, "notes": ["Our DFT code projects the states on free atoms' orbitals, made orthogonal by Löwdin's method, and our own script averages over energy, so counts and shares are approximate.", "A shell's centre is the mean energy of the middle 80% of its filled states, over all its element's atoms, and its marks are the means around their 10% and 90% points. Its count includes its share of the bonds, so a formally empty shell has one too.", "Energies are from the Fermi level, and states are counted down to −12 eV, or −17 for Ti 3d and Cr 3d. A shell may have gaps between its marks, so its centre is a mean and needn't be a level. Weight in a distant band can pull a mark far out, and the centre too.", "Densities of states are of both spins, and are converged to about 5%, except beside narrow peaks and in dips. Those at the Fermi level are averaged over about 0.1 eV, so beside a steep edge they take in its tail.", "The rest of the states lies in shells that aren't named, such as most elements' outer s, or in no orbital, as between the atoms. Most metals' empty p shells aren't projected on, so their neighbours' counts and shares take in part of that weight.", "The remaining notes are on the crystal's structure and ground state.", "r²SCAN puts the magnetic metals Cr, Fe and Co too low in energy beside many of their compounds, so one that has been made can seem unstable, most of all where that element is among its competing phases.", "r²SCAN can give a metal moments that are too large, or that the real one lacks, and can choose the wrong order."], "caution": "The crystal's structure or ground state is in some doubt; see the notes after the results.", "values": {"filled_shells": {"Ti 3d": {"electrons_per_atom": 2.8, "centre_eV": -1.64, "lower_mark_eV": -3.6, "upper_mark_eV": -0.4}, "Cr 3d": {"electrons_per_atom": 5.2, "centre_eV": -2.02, "lower_mark_eV": -3.7, "upper_mark_eV": -0.6}, "Co 3d": {"electrons_per_atom": 7.8, "centre_eV": -2.46, "lower_mark_eV": -3.8, "upper_mark_eV": -1.0}}, "states_at_the_fermi_level_per_eV_per_atom": 0.79, "mean_states_per_eV_per_atom_in_ranges_from_the_fermi_level": {"−1.5 to 0 eV": 1.22, "−0.3 to 0 eV": 0.77, "0 to 0.3 eV": 0.81, "0 to 1.5 eV": 1.09}, "shares_at_the_fermi_level_percent": {"Cr 3d": 48, "Ti 3d": 29, "Co 3d": 14, "the rest": 9}, "states_at_the_fermi_level_per_eV_per_atom_of_its_element": {"Ti 3d": 0.69, "Cr 3d": 0.76, "Co 3d": 0.66}}, "structure": {"cell": {"a": 4.787, "c": 12.087}, "sites": [["Ti", "6c", 0, 0, 0.374], ["Cr", "9d", 0.5, 0, 0.5], ["Co", "3a", 0, 0, 0]], "relaxed_in": "r²SCAN", "starting_structure": "a calculated one from the Alexandria database"}, "ground_state": {"method": "r²SCAN", "program": "our DFT code", "energy_above_hull_meV_per_atom": 163, "magnetic_order": "ferrimagnetic"}, "notes_on_the_results": {"notes": ["Within 1.5 eV of the Fermi level the density of states, per eV and atom and averaged over about 0.1 eV, is highest (1.66) at −1.05 eV. Within 1.5 eV of the Fermi level it is lowest (0.69) at −0.35 eV.", "The remaining notes are on the crystal's structure and ground state.", "In its magnetic order, a distortion strains the crystal by up to 2.6% and shifts atoms by up to 0.02 Å, which is averaged out in the structure that is given."]}, "run_times": {"this_property": ["Our DFT code, r²SCAN single point with density of states (6 atoms, 9×9×9 k-mesh, 4,624-point k-mesh for the density of states, spin-polarised): 83 s on 16 vCPUs (AMD EPYC)."]}}